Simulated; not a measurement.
{"series": "Pairs of an interstitial H with a defect on a site of Zn in zinc-blende ZnTe, at the charge 0", "what_changes": "the partner", "about": "These values are gathered from the members' own records, and the series may have further members that aren't given here. A pair of members is compared in the methods that have both. The methods disagree on it if two put it in opposite orders, each by more than any stated margin, and it's otherwise too close to tell if one is within that margin. Signs are counted likewise. A percentage is null where the mean size is within the margin. Agreement between methods doesn't show that they're right.", "quantities": [{"quantity": "the relaxation volume, in Å³", "methods_and_checks": ["Plane-wave PAW DFT, from supercells' stresses, with each method on its own lattice. Against measurements, and as a share of their mean size, HSE06 missed the volumes of 12 dopants in Si, Ge, GaAs and diamond by 20% on average, the pressure shifts of 16 levels in Si, Ge, GaAs and InP by 19%, and the traceless dipoles of 6 defects in Si and diamond by 26%, with every clear sign right. Most of those levels' shifts are largely the band's own. No other host was checked, and so no oxide or nitride."], "members": [{"member": "Al on a site of Zn", "HSE06": 3.7, "DD-r²SCAN": 4.7, "r²SCAN": 4.9}, {"member": "a vacancy of Zn", "HSE06": -4.9, "DD-r²SCAN": -5.4, "r²SCAN": -6.7}], "agreement": {"margin": 0.7, "all methods": {"on_each_member's_sign": {"agree": 2, "disagree": 0}, "on_each_pair's_order": {"agree": 1, "disagree": 0}}, "DD-r²SCAN against HSE06": {"on_each_member's_sign": {"agree": 2, "disagree": 0}, "on_each_pair's_order": {"agree": 1, "disagree": 0}, "mean_difference": 0.25, "mean_absolute_difference_as_percent_of_the_mean_size": 17.4, "mean_absolute_difference_in_changes_between_members_as_percent_of_their_mean_size": 17.4}, "r²SCAN against HSE06": {"on_each_member's_sign": {"agree": 2, "disagree": 0}, "on_each_pair's_order": {"agree": 1, "disagree": 0}, "mean_difference": -0.3, "mean_absolute_difference_as_percent_of_the_mean_size": 34.9, "mean_absolute_difference_in_changes_between_members_as_percent_of_their_mean_size": 34.9}}}]}